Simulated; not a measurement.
{"formula": "Np3O7F", "space_group": "Cmmm", "property": "relaxed structure and formation energy", "method": {"name": "r²SCAN+U (U = 1 eV on Np)", "program": "dft", "known_error": "On 18 oxides and halides of Np and Pu in our tests, each left out of the fit of its elements' energies, it missed measured formation enthalpies by 0.04 eV per atom on average, but, partly against estimated enthalpies, it put some halides 0.05 to 0.27 too low."}, "notes": ["A learned potential took the relaxation's first steps, and DFT finished it. No distortion of lower symmetry was looked for, except any that an order of spins or orbitals brings, so the crystal may be unstable against one.", "The values with spin–orbit coupling rest on a further run, with no atom moved and the spins started along c. All the others leave it out.", "The hull is built from a list of measured and predicted phases of these elements, in the same method. Most of those were relaxed by a learned potential and then loosely by DFT, which in a few left the potential's cell as it was.", "The energies of the metals with a U, and of O₂, F₂ and Cl₂, each have a shift that is fitted to measured formation enthalpies.", "In our tests on halides, partly against estimated enthalpies, the method favoured trivalent Np too much, by up to 0.25 eV per atom, which bears on the energy above the hull.", "A label such as Np1 counts that element's sites, in the structure's order.", "The formation energy is relative to Np's fitted energy, O₂'s fitted energy and F₂'s fitted energy.", "Our list of phases has no other structure of this formula, so none was compared.", "The moments on neptunium are the spins alone, without the orbital moment, which opposes the spin and is usually as large or larger. The real moments on neptunium, and their order, may be quite different, or they may vanish.", "Neptunium has no stable isotope, so this crystal is radioactive.", "Its gap is called direct or indirect in the zone of the magnetic cell, which is twice as large as the crystal's primitive cell and folds its bands.", "The formation energy isn't corrected for spin–orbit coupling.", "In our tests on NpO₂ and PuO₂, the gap in r²SCAN+U was 0.9 to 1.4 eV too narrow (against the measured gaps in McCleskey et al., J. Appl. Phys. 113, 013515, 2013).", "With spin–orbit coupling a gap in r²SCAN+U is usually too narrow, so it needn't be nearer the real one than the gap without.", "r²SCAN+U can choose the wrong magnetic order, or give one to a crystal that really has none."], "caution": "Some of these results are doubtful; see the notes after them.", "structure": {"cell": {"a": 6.906, "b": 11.877, "c": 4.107}, "sites": [["Np", "2a", 0, 0, 0], ["Np", "4i", 0, 0.3048, 0], ["O", "2d", 0, 0, 0.5], ["O", "4j", 0, 0.3058, 0.5], ["O", "8p", 0.1902, 0.1465, 0], ["F", "2b", 0.5, 0, 0]], "relaxed_in": "r²SCAN+U (U = 1 eV on Np)", "before_relaxation": {"source": "a calculated one from the Alexandria database", "space_group": "Cmmm", "cell": {"a": 6.969, "b": 11.765, "c": 4.128}, "sites": [["Np", "2a", 0, 0, 0], ["Np", "4i", 0, 0.3043, 0], ["O", "2d", 0, 0, 0.5], ["O", "4j", 0, 0.3059, 0.5], ["O", "8p", 0.1885, 0.1443, 0], ["F", "2b", 0.5, 0, 0]]}}, "values": {"formation_energy_eV_per_atom": -3.224, "energy_above_hull_meV_per_atom": 58, "band_gap_eV": 1.14, "gap_is_direct": false, "least_direct_gap_eV": 1.18, "density_g_per_cm3": 8.3, "volume_Å3_per_atom": 15.31, "magnetic_order": "antiferromagnetic", "kind_of_order_is_decided_in_this_method": true, "net_moment_μB_per_formula_unit": 0.0, "band_gap_with_spin_orbit_eV": 0.71, "dimensions_of_bonding": 3, "is_polar": false, "nearest_neighbours_Å": {"Np–O": 2.05, "Np–F": 2.32}, "neighbours": {"Np1": "6 O (2 at 2.05 and 4 at 2.18 Å) [NpO₆ octahedron, angles 74 to 106°]", "Np2": "6 O (2 at 2.05, 2 at 2.22 and 2 at 2.29 Å) and 1 F at 2.32 Å [NpO₆F pentagonal bipyramid]", "O1": "2 Np at 2.05 Å (180° apart)", "O2": "2 Np at 2.05 Å (179° apart)", "O3": "3 Np (1 at 2.18, 1 at 2.22 and 1 at 2.29 Å)", "F": "2 Np at 2.32 Å (180° apart)"}, "shortest_distances_of_other_pairs_Å": {"Np–Np": 3.62}, "lowest_mixture_of_other_formulas": [{"formula": "Np2O5", "space_group": "C2/c", "share_of_atoms": 0.849, "formation_energy_eV_per_atom": -3.232, "structure_is_from": "the Materials Project"}, {"formula": "NpF4", "space_group": "C2/c", "share_of_atoms": 0.076, "formation_energy_eV_per_atom": -3.96, "structure_is_from": "OQMD"}, {"formula": "NpO2F2", "space_group": "R-3m", "share_of_atoms": 0.076, "formation_energy_eV_per_atom": -3.166, "structure_is_from": "the Materials Project"}], "energy_above_that_mixture_meV_per_atom": 58}, "notes_on_the_results": {"notes": ["Through its 6 O, Np1 shares edges with 2 Np, and corners with 6 Np (Np–O–Np 142 to 180°). Through its 6 O and 1 F, Np2 shares edges with 3 Np, and corners with 5 Np.", "The relaxed crystal is itself among the listed phases, one from Alexandria.", "An order of the f orbitals shifts atoms by up to 0.01 Å, which is averaged out in the structure that is given.", "Occupations of the f shells' natural orbitals, out of 1 for each spin, with U = 1 eV on Np: Np1, majority 0.99, 0.96, 0.35, 0.22, 0.20, 0.11, 0.07 and minority 0.19, 0.18, 0.15, 0.08, 0.07, 0.05, 0.00; Np2, majority 0.99 × 2, 0.35, 0.19, 0.17, 0.12, 0.10 and minority 0.18, 0.14, 0.11, 0.10, 0.08, 0.03 × 2. These 5f orbitals are found without spin–orbit coupling, which would mix them, so the real states are combinations of them.", "The electrons with a U may settle in several states, and this is the lowest that a search found in this cell. The orbitals with a U have less symmetry than the starting structure, and the atoms were free to follow."]}, "run_times": {"relaxation_and_ground_state": ["The learned potential PET-OMat, first guess at the structure, which DFT may not use (11 atoms): 6 s on 4 vCPUs (AMD EPYC).", "r²SCAN+U single point, 11 runs: from 38 s (11 atoms, 120 k-points, light settings) to 4.8 min (11 atoms, 120 k-points, spin-polarised, light settings) on 4 vCPUs (Intel Xeon), summing to 21 min.", "r²SCAN+U single point, 13 runs (spin-polarised): from 22 s (22 atoms, 60 k-points, light settings) to 71 s (22 atoms, 80 k-points, light settings) on 16 vCPUs, summing to 9.1 min.", "r²SCAN+U search for the lowest filling of the orbitals, 2 runs (spin-polarised, light settings): 30 s (22 atoms, 12 k-points) and 2.3 min (11 atoms, 24 k-points) on 4 vCPUs (Intel Xeon).", "r²SCAN+U relaxation, 2 runs (11 atoms, spin-polarised): 3.6 min (120 k-points, 6 steps) and 14 min (224 k-points, 10 steps) on 4 vCPUs.", "r²SCAN+U relaxation (11 atoms, 224 k-points, spin-polarised, 2 steps): 18 s on one H100 GPU.", "r²SCAN+U relaxation (22 atoms, 128 k-points, spin-polarised, 5 steps): 2.4 min on 16 vCPUs (Intel Xeon).", "r²SCAN+U single point with band energies, 3 runs (22 atoms, spin-polarised): from 36 s (128 k-points, bands at 13 k-points) to 82 s (128 k-points, bands at 76 k-points) on 16 vCPUs, summing to 2.8 min.", "r²SCAN+U+SOC single point with band energies, 2 runs (22 atoms, 3×3×3 k-mesh): 2.3 min (bands at 11 k-points) and 16 min (with a search for the band edges over many further k-points) on 16 vCPUs (AMD EPYC).", "Together these used 11 vCPU-hours and 18 s of an H100."]}}